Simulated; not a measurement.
{"formula": "TiRh5P", "space_group": "P4/mmm", "property": "Bader charges", "method": {"name": "r²SCAN, with Bader's analysis of the density", "program": "our DFT code", "known_error": "In our tests on over 100 crystals, our DFT code's and VASP's mean charges of an element differed by 0.01 e in the median, and by about 0.3 e at most, in perchlorates, where our DFT code's match a calculation with all the electrons."}, "notes": ["Sites are numbered by element in the order of the structure's list, and are given only where an element's atoms differ by 0.05 e or more.", "A Bader charge is not an oxidation state: in a salt it's usually smaller, and in an alloy it also counts how the atoms share the space.", "Our own script averages the atoms' charges, and gives any maximum of the density on a bond between two like atoms of a non-metal or metalloid to those atoms.", "Electrons between the atoms, as in an electride, count as an atom's unless the density has a maximum there."], "values": {"mean_charges_e": {"Ti": 1.58, "Rh": -0.31, "P": -0.02}, "charges_of_unlike_sites_e": {"Rh1": -0.47, "Rh2": -0.27}, "mean_basin_volumes_Å3": {"Ti": 8.9, "Rh": 15.5, "P": 11.4}}, "structure": {"cell": {"a": 3.859, "c": 6.576}, "sites": [["Ti", "1a", 0, 0, 0], ["Rh", "1c", 0.5, 0.5, 0], ["Rh", "4i", 0, 0.5, 0.2903], ["P", "1d", 0.5, 0.5, 0.5]], "relaxed_in": "r²SCAN", "starting_structure": "a calculated one from the Open Quantum Materials Database"}, "ground_state": {"method": "r²SCAN", "program": "our DFT code", "energy_above_hull_meV_per_atom": 24, "magnetic_order": "none"}, "run_times": {"this_property": ["Our DFT code, r²SCAN single point with Bader charges (7 atoms, 968 k-points): 26 s on 4 vCPUs (AMD EPYC)."]}}